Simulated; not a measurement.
{"formula": "BaMg5Pd2", "space_group": "Immm", "property": "optical response and colour of a metal", "method": {"name": "r²SCAN", "program": "dft", "known_error": "In our tests on 21 metals, its reflectance near 633 nm missed the measured one by 4 percentage points in the median, but by 19 to 28 in copper, TiN and AuAl₂, and in an earlier test by 38 in VN."}, "notes": ["The spectrum is that of independent particles, without local fields or spin–orbit coupling. The free electrons' damping isn't calculated, but taken as 0.1 eV. The transitions between bands are smeared by 0.1 eV, and their lifetimes, which would smooth peaks and dips, are left out.", "A reflectance is a flat surface's at normal incidence, and the colour is that of its mirror reflection in daylight. They and ε are means over polarisations. The film is free-standing and has that mean ε, and the sunlight is AM1.5G. The sphere is far smaller than the wavelength, and a value for a range is a mean over photon energy.", "The lowest plasmon is taken as the first energy at which ε₁ rises through zero with an ε₂ under 2, or under 5 if that zero is sharp. The strongest peak of energy loss can lie far higher. Over 8 eV ε₁ often grazes zero, so the plasmon can be many eV wide, and another zero could have counted. Its energy hasn't been tested against measurement."], "structure": {"cell": {"a": 4.392, "b": 8.201, "c": 10.62}, "sites": [["Ba", "2a", 0, 0, 0], ["Mg", "2d", 0.5, 0, 0.5], ["Mg", "8l", 0, 0.1831, 0.3336], ["Pd", "4j", 0.5, 0, 0.2551]], "relaxed_in": "r²SCAN", "starting_structure": "a calculated one from the Alexandria database"}, "values": {"unscreened_plasma_energy_of_free_electrons_eV": 4.84, "least_unscreened_plasma_energy_over_polarisations_eV": 4.52, "polarisation_of_plasmon_and_onset": "along a", "lowest_plasmon_eV": 8.57, "interband_onset_eV": null, "reflectance_percent": {"450 nm": 65, "550 nm": 75, "633 nm": 78, "650 nm": 79}, "permittivity_at_633_nm": {"ε1": -14, "ε2": 8.0}, "interband_ε2": {"0.5 eV": 99, "0.75 eV": 60, "1 eV": 39, "1.25 eV": 24, "1.5 eV": 17, "2 eV": 7.5, "3 eV": 4.6, "5 eV": 2.1}, "plasmonic_quality_−ε1/ε2_at_633_nm": 1.7, "colour_CIELAB": {"L*": 89, "a*": -1, "b*": 8, "C*": 8}, "sunlight_absorbed_by_an_opaque_piece_percent": 23, "daylight_through_a_10_nm_film_percent": 43, "width_of_hyperbolic_range_eV": 0.0, "absorption_of_a_small_sphere_in_water_um2_per_um3": {"400 to 700 nm": 34, "700 to 1350 nm": 3.0}, "mean_interband_ε2_from_800_to_2500_nm": 43}, "ground_state": {"method": "r²SCAN", "program": "dft", "energy_above_hull_meV_per_atom": 10, "magnetic_order": "none"}, "notes_on_the_results": {"notes": ["The free electrons' plasma energy is 4.84 eV (5.3 along a, 4.6 along b and 4.5 along c). The plasmon is given for light polarised along a, where the crystal conducts best. With the transitions between bands, the lowest plasmon lies at 8.57 eV, where that polarisation's ε₁ rises through zero and ε₂, with the free electrons' part, is 1.1.", "Up to 8 eV, the mean ε₂ of the transitions between bands has a local peak of 5.3 at 3.5 eV. For light polarised along a, the ε₂ of the transitions between bands is already over 1 at 0.3 eV, the lowest energy that is looked at, so no onset is given. A clear window, in which it stays under 1 just above the plasmon, is looked for only where the plasmon lies under 5 eV.", "At 633 nm, depending on the polarisation, it reflects 79% along a, 77% along b and 79% along c, a contrast of 3 points by the unrounded values.", "Between 0.5 and 5 eV, a small sphere of it in water absorbs with its most prominent peak at 4.70 eV, where its cross-section for each volume is 177 μm² per μm³ and ε is −2.8 + 2.5i for the polarisation that absorbs most. The sphere's plasmon needs ε₁ near −3.5 and a small ε₂."]}, "run_times": {"this_property": ["r²SCAN single point with independent-particle optics (8 atoms, 320 k-points, 80-point k-mesh for the optics, 119 bands, k·p interpolation between the k-points): 67 s on 4 vCPUs (AMD EPYC)."]}}